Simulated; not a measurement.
{"formula": "C10H12O4", "space_group": "P2_1/c", "property": "effective masses", "method": {"name": "r²SCAN+rVV10 without spin–orbit coupling or phonons, as the bare bands' conductivity masses, averaged over each edge's carriers at 300 K", "program": "The DFT code and BoltzTraP2 26.3.1"}, "notes": ["A carrier's mass is the harmonic mean over directions.", "The distance to the next band is the least at one k-point, among the states within 0.1 eV of the edge.", "A density-of-states mass gives the effective density of states at 300 K, and can lie under the conductivity mass where a band isn't parabolic.", "Values are capped at 50 mₑ. A heavier mass is only rough, and the interpolation's noise can make it far too light.", "Coordinates of k are in the reciprocal axes of the conventional cell.", "The remaining notes are on the crystal's structure and ground state.", "In a crystal of molecules, the gap in r²SCAN+rVV10 was typically 35 to 45% narrower than by G₀W₀ in our tests."], "values": {"electron_mass_mₑ": 36, "electron_masses_by_direction_mₑ": {"along b": 16, "at 4° from the normal to the bc plane": "over 50", "at 4° from c": "over 50"}, "electron_density_of_states_mass_mₑ": 23, "effective_density_of_conduction_states_at_300_K_per_cm3": 2.8e+21, "conduction_bottom_at": "zone-boundary point k = (0.5, 0.5, 0)", "distance_to_the_next_conduction_band_eV": 0.0, "hole_mass_mₑ": 9.1, "hole_masses_by_direction_mₑ": {"along b": 5.7, "at 2° from the normal to the bc plane": 8.4, "at 2° from c": 26}, "hole_density_of_states_mass_mₑ": 8.9, "effective_density_of_valence_states_at_300_K_per_cm3": 6.7e+20, "valence_top_at": "zone-boundary point k = (0.5, 0, 0)", "distance_to_the_next_valence_band_eV": 0.0}, "structure": {"cell": {"a": 8.369, "b": 5.354, "c": 11.687, "beta": 124.03}, "sites": [["C", "4e", 0.0148, 0.0471, 0.3822], ["C", "4e", 0.0872, 0.1847, 0.6125], ["C", "4e", 0.1652, 0.1436, 0.5247], ["C", "4e", 0.3058, 0.1591, 0.0345], ["C", "4e", 0.454, 0.1368, 0.6035], ["H", "4e", 0.0147, 0.6592, 0.4324], ["H", "4e", 0.0912, 0.6959, 0.1736], ["H", "4e", 0.0823, 0.0066, 0.3269], ["H", "4e", 0.2042, 0.243, 0.7159], ["H", "4e", 0.2808, 0.0936, 0.9373], ["H", "4e", 0.3339, -0.0002, 0.1016], ["O", "4e", 0.3333, 0.5381, 0.0984], ["O", "4e", 0.3773, 0.6105, 0.8483]], "relaxed_in": "r²SCAN+rVV10", "starting_structure": "a measured one from the Crystallography Open Database"}, "ground_state": {"method": "r²SCAN+rVV10", "program": "dft", "energy_above_hull_meV_per_atom": 193, "magnetic_order": "none"}, "notes_on_the_results": {"notes": ["Electrons, whose edge lies at the zone-boundary point k = (0.5, 0.5, 0): 15.8 mₑ along b, 85 at 4° from the normal to the bc plane and 130 at 4° from c, with a harmonic mean of 36.3. Their density-of-states mass, with all bands and valleys, is 23.0 mₑ. Two bands meet at the edge, to within 5 meV.", "The remaining notes are on the crystal's structure and ground state.", "Its volume ends 7% smaller than in the measured structure from which it began. The calculation leaves out thermal and zero-point expansion."], "on_the_method": {"known_error": "We have no test on crystals of molecules or on bands as narrow as its electrons' and holes', whose masses depend strongly on the functional, and whose real carriers often hop as small polarons."}}, "run_times": {"this_property": ["r²SCAN+rVV10 single point with band energies, 5 runs (52 atoms, 24 k-points): from 6 s (bands at 40 k-points) to 43 s (bands at 320 k-points) on 16 vCPUs, summing to 1.9 min.", "BoltzTraP2, band interpolation and Boltzmann transport (52 atoms, 10 bands, 421 irreducible k-points): 7 s on 4 vCPUs (AMD EPYC).", "Together these used 30 vCPU-minutes."]}}